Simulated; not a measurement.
{"formula": "YS", "space_group": "Fm-3m", "property": "sound speeds, the Debye temperature, and rough estimates of the thermal conductivity", "method": {"name": "Christoffel's equation for sound, starting from the crystal as relaxed in LAK", "program": "VASP 6.6.1", "run_in": "LAK", "by_quantity": ["Debye temperature, longitudinal speed of sound, transverse speed of sound: LAK, from the elastic constants"], "in_general": "The elastic constants, from strained cells in the ground state's own method, give the speeds and the Debye temperature. Cahill's model gives the conductivity of a glass, and Slack's formula a rough one for the crystal, with no scattering calculated and the anharmonicity guessed from Poisson's ratio. In our test on 51 measured crystals, with r²SCAN's elastic constants, Slack's was typically off by a factor of 2.6, either way. The ground state's own program gives the stresses. Our own scripts fit the elastic constants to them, and apply the published formulas."}, "values": {"longitudinal_sound_speed_of_a_polycrystal_in_km/s": 5.82, "shear_sound_speed_of_a_polycrystal_in_km/s": 3.13, "Debye_mean_of_the_sound_speeds_in_km/s": 3.32, "highest_sound_speed_in_any_direction_in_km/s": 7.04, "lowest_sound_speed_in_any_direction_in_km/s": 2.33, "acoustic_impedance_of_a_polycrystal_in_MRayl": 26.8, "Debye_temperature_from_the_elastic_constants_in_K": 354, "least_lattice_thermal_conductivity_at_300_K_by_Cahill's_model_in_W/(m_K)": 0.77, "lattice_thermal_conductivity_at_300_K_by_Slack's_formula_in_W/(m_K)": null}, "structure": {"cell": {"a": 5.588}, "sites": [["Y", "4a", 0, 0, 0], ["S", "4b", 0.5, 0.5, 0.5]], "relaxed_in": "LAK", "starting_structure": "a measured one from the Crystallography Open Database"}, "notes_on_the_results": {"notes": ["Sound, from the elastic constants by VASP's LAK: in a polycrystal 5.82 km/s lengthwise and 3.13 in shear, from a bulk modulus of 95.5 GPa, a shear modulus of 45.2 GPa and a density of 4.60 g/cm³. Its acoustic impedance is 26.8 MRayl.", "The three waves' speeds in km/s are 7.04, 2.33 and 2.33 along a. Over all directions they range from 2.33 to 7.04.", "Debye temperature: 354 K, from a mean speed of 3.32 km/s, which is over the single crystal's directions and weights the slowest waves most.", "Cahill's model gives 0.77 W/(m K) at 300 K for the conductivity that its lattice would have as a glass, which is roughly the least that it could have.", "In LAK it is a metal, whose electrons carry and scatter heat, so Slack's estimate is left out."]}, "run_times": {"this_calculation": ["The learned potential PET-OMat, finite-difference Hessian to precondition DFT's relaxation, 2 runs (2 atoms): 1 s each on 4 vCPUs (AMD EPYC).", "VASP, LAK relaxation in a fixed cell for the elastic constants, 2 runs (2 atoms, 21×21×21 k-mesh, 1 step): 2.6 to 3.3 min each on 16 vCPUs (AMD EPYC).", "Together these used 96 vCPU-minutes."]}}